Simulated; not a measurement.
{"compound": "Cu(C13H25N2)(C8H18Si2)", "formula": "C21H43CuN2Si2", "g_per_mol": 443.3, "ligands_with_charges_guessed_from_their_bond_lengths": {"C13H25N2": "CC(=CC(C)=NCC(C)C)[N-]CC(C)C, bound by 2 N", "C8H18Si2": "C[Si](C)(C)C#C[Si](C)(C)C, bound by 2 C"}, "crystal": "The start is a measured structure (at 293 K, Thompson et al., 2006, doi:10.1021/om060162p; COD 4075259). As it's used here, it's in P-1 and is made of molecules, with 2 C21H43CuN2Si2 in a primitive cell.", "method": "Plane-wave PAW DFT in VASP 6.6.1, at 520 eV, without spin–orbit coupling. rev-vdW-DF2 relaxed the crystal, with its cell and in its starting symmetry unless a mode at Γ proved clearly unstable, and the free molecule. r²SCAN-D4, r²SCAN+rVV10 and, in all but the dearest crystals, PBE0-D4 are single points on those structures. The compound is taken to stay this crystal and to evaporate whole: melting, other crystal forms, the loss of a ligand and decomposition weren't calculated, so a value doesn't show that it can be sublimed. Each molecule is in a cube that keeps it over 9 Å from its images, with a dipole correction. The crystal's k-mesh is 3×2×1 for its energies, in a primitive cell of 6.8×11.3×16.9 Å, and repeats over at least 10.5 Å for its relaxation. PBE0's exact exchange is cut off at 7 Å in both phases. No larger or smaller molecule was tried in the vapour. Every method shares rev-vdW-DF2's harmonic vibrations. The crystal has no thermal expansion or disorder, which overstates the entropy of sublimation and the pressure. The gas is ideal, with one conformer and any mirror image. Above its melting point the real pressure is the liquid's, which is lower. The vibrations come from finite differences, of 0.007 Å in the gas and 0.015 Å in the crystal, in a cell of 276 atoms at one k-point, with Phonopy and no dipole–dipole correction. Imaginary modes count as real, and none as under 8 cm⁻¹. By our own approximation, each group that can turn has a weak further spring, so that its entropy tends to a free rotor's and doesn't grow without limit.", "known_errors": ["In a check against measurements, rev-vdW-DF2 met our marks for enthalpies and temperatures, but missed our mark for changes between like compounds. They're mostly halides, carbonyls, cyclopentadienyls and β-diketonates, with no amide or alkoxide. Some vibrations, single points and gases' shapes were redone after its first scores.", "On 69 measured crystals the enthalpy's mean error was 13% in rev-vdW-DF2, 13% in r²SCAN-D4, 19% in r²SCAN+rVV10 and 11% in PBE0-D4, with biases of +8%, +3%, +17% and +3%. Part of that is the measurements', as two of one compound differ by 13% on average, in the 39 that have several. In rev-vdW-DF2 the change between 92 like pairs was off by 14 kJ/mol (81% of its mean size), with the right sign in 40 of the 53 changes of 10 kJ/mol or more.", "On 29, the kelvins at which a measured pressure is reached were off by 8%, 12%, 8% and 12%, in that order of methods, and the pressures by a mean 1.0, 1.6, 1.0 and 1.7 powers of ten. For the 16 metal-organics, hypothetical packings included, log10 of the calculated pressure over the measured one averaged +1.2, +1.9, +0.1 and +2.4, and 9 M(acac)3's entropies of sublimation were 12 to 20% too high, which r²SCAN+rVV10's high enthalpies offset.", "Hypothetical packings were off by 24% in 25 enthalpies and 15% in 6 temperatures, in rev-vdW-DF2. The worst temperature, ZrBr4's, was off by -44%.", "A second DFT program, our DFT code, repeated 44 early crystals' static energies on the same structures. It differed by a mean 1.5% in r²SCAN+rVV10, but was always lower in rev-vdW-DF2: by 4 to 7% for compounds with carbon, and by up to 18% for halides.", "In small crystals, 680 eV (six tested) or finer grids (five) moved the static energies by 0.6% at most. Another 3 Å on the least vacuum and the mesh's least repeat (eleven) moved them by up to 0.3%, or 2% in SbI3. A larger cell for the vibrations moved six crystals' entropies by up to 1.6%, and their lowest optical modes by up to 7%, but in 39 whose first cell had forces of over 0.04 eV/Å it moved the entropy by up to 6%, and in 17 of those a low mode by 10 to 58%. ", "For a random 30 early molecules of over 35 atoms, a longer search of the gas's shapes, from another seed, gained at most 0.6 kJ/mol (0.3% of the static energy). "], "spin": {"net_unpaired_electrons": "0", "about": "No other spin of the crystal's own molecule was calculated."}, "sublimation": [{"change": "Cu(C13H25N2)(C8H18Si2), crystal → Cu(C13H25N2)(C8H18Si2), gas", "static_energy_kJ_per_mol": {"rev-vdW-DF2": 145.3, "r²SCAN-D4": 128.5, "r²SCAN+rVV10": 146.0, "PBE0-D4": 124.3, "range": "21.7 kJ/mol, 16% of their mean size"}, "enthalpy_at_298_K_kJ_per_mol": {"rev-vdW-DF2": 141.7, "r²SCAN-D4": 125.0, "r²SCAN+rVV10": 142.4, "PBE0-D4": 120.8, "range": "21.6 kJ/mol, 16% of their mean size"}, "entropy_at_298_K_and_1_bar_J_per_mol_K": 272, "zero_point_change_kJ_per_mol": -3.3}], "vapour_pressure_over_the_crystal": {"°C": [25, 100, 150, 200], "log10_Pa": {"r²SCAN-D4": [-2.7, 1.7, 3.7, 5.3], "r²SCAN+rVV10": [-5.8, -0.8, 3.4], "PBE0-D4": [-2.0, 2.3, 4.2, 5.8]}, "K_at_which_it_is_133_Pa_(1_Torr)": {"rev-vdW-DF2": 435, "r²SCAN-D4": 383, "r²SCAN+rVV10": 437, "PBE0-D4": 370, "range": "67 K, 16% of their mean size"}}, "parts_of_the_first_static_energy_kJ_per_mol": {"parting_the_rigid_molecules_in_rev-vdW-DF2": 150.3, "their_relaxing_in_the_gas_in_rev-vdW-DF2": -5.0, "the_D4_term_of_r²SCAN-D4": 92.5, "the_D4_term_of_PBE0-D4": 147.2}, "in_rev-vdW-DF2": {"mean_bonds_Å": {"measured": {"Cu–C": 1.974, "Cu–N": 1.943}, "relaxed_crystal": {"Cu–C": 1.969, "Cu–N": 1.945}, "gas": {"Cu–C": 1.96, "Cu–N": 1.939}}, "crystal": {"density_g_per_cm3": 1.161, "short_contacts_between_molecules_Å": {"C···H": 2.7, "H···H": 2.23, "N···H": 2.8, "Cu···C": 3.52}, "lowest_optical_modes_at_Γ_cm-1": "22 28 31 37 41 42 47 48 53 54 55 61", "space_group": "P-1", "hall_symbol": "-P 1", "cell_Å_and_degrees": [6.819, 11.318, 16.949, 89.227, 83.583, 77.385], "fractional_sites": "Cu 0.1758 0.2072 0.7204; Si 0.8979 0.2477 0.9131; Si 0.1036 0.5260 0.7540; N 0.1747 0.0355 0.7176; N 0.2754 0.2232 0.6097; C 0.1763 0.0398 0.5747; C 0.1645 0.9824 0.6489; C 0.2488 0.1454 0.5556; C 0.0490 0.2856 0.8221; C 0.1072 0.3645 0.7763; C 0.1462 0.8515 0.6453; C 0.3021 0.1643 0.4678; C 0.4549 0.8742 0.8854; C 0.5899 0.9115 0.7452; C 0.6863 0.2363 0.6632; C 0.7305 0.3593 0.5395; C 0.2106 0.9620 0.7880; C 0.3908 0.3140 0.5838; C 0.4233 0.9553 0.8130; C 0.6215 0.2666 0.5805; C 0.7123 0.1608 0.8830; C 0.7497 0.3928 0.9627; C 0.0756 0.1641 0.9825; C 0.3680 0.5543 0.7452; C 0.9715 0.5645 0.6625; C 0.9542 0.6216 0.8396; H 0.1537 0.9876 0.5242; H 0.2900 0.7886 0.6545; H 0.1076 0.8310 0.5866; H 0.0290 0.8317 0.6905; H 0.4671 0.1507 0.4525; H 0.2328 0.2561 0.4490; H 0.2507 0.0984 0.4327; H 0.3336 0.9027 0.9343; H 0.5999 0.8756 0.9079; H 0.4568 0.7793 0.8701; H 0.5677 0.9684 0.6923; H 0.5944 0.8169 0.7279; H 0.7391 0.9144 0.7635; H 0.6012 0.1735 0.6940; H 0.6600 0.3190 0.7003; H 0.8484 0.1933 0.6595; H 0.8958 0.3290 0.5385; H 0.6856 0.4473 0.5714; H 0.6941 0.3754 0.4779; H 0.1917 0.8686 0.7796; H 0.0986 0.0018 0.8381; H 0.3471 0.3904 0.6263; H 0.3541 0.3511 0.5252; H 0.4301 0.0485 0.8295; H 0.6619 0.1820 0.5445; H 0.6277 0.1289 0.9352; H 0.7854 0.0822 0.8447; H 0.6016 0.2205 0.8491; H 0.8481 0.4522 0.9783; H 0.6424 0.4440 0.9239; H 0.6610 0.3724 0.0178; H 0.1811 0.2205 0.9958; H 0.1662 0.0779 0.9570; H 0.9929 0.1448 0.0393; H 0.4547 0.5021 0.7903; H 0.3605 0.6511 0.7562; H 0.4537 0.5298 0.6866; H 0.9783 0.6564 0.6421; H 0.8108 0.5614 0.6767; H 0.0352 0.5006 0.6131; H 0.0240 0.5992 0.8950; H 0.7972 0.6098 0.8494; H 0.9494 0.7183 0.8275"}, "gas": {"Cu(C13H25N2)(C8H18Si2)": {"search": "The learned potential OrbMol-v2 relaxed 56 shaken starts, with any groups turned, and no other isomer tried. DFT relaxed the shape that it has in the crystal's start, and the potential's lowest. The first ended lower, by 30.0 kJ/mol.", "ligand_atoms_at_bonding_distance": "Cu has 2 C and 2 N", "dipole_D": 0.7, "symmetry_within_0.3_Å": {"symmetry_number": 1, "is_chiral": true}, "lowest_modes_cm-1": "7 31 36 40 45 57 57 65 70 76 79 92", "structure_Å": "Cu 0.280 0.028 -0.163; Si -2.172 2.010 -1.788; Si -0.387 2.507 2.317; N 0.569 -1.044 -1.756; N 1.769 -0.674 0.858; C 2.901 -1.314 -1.180; C 1.807 -1.426 -2.065; C 2.853 -1.108 0.215; C -1.113 1.387 -0.400; C -0.594 1.520 0.759; C 2.115 -2.061 -3.410; C 4.122 -1.436 0.980; C -2.560 -3.084 -2.573; C -0.487 -3.790 -1.326; C -0.291 -2.382 2.340; C 1.315 -2.315 4.285; C -0.565 -1.546 -2.520; C 1.704 -0.810 2.307; C -1.367 -2.609 -1.740; C 1.164 -2.181 2.768; C -1.120 2.135 -3.340; C -2.802 3.726 -1.341; C -3.650 0.870 -2.009; C -1.092 1.568 3.787; C 1.432 2.912 2.548; C -1.357 4.109 2.124; H 3.872 -1.591 -1.587; H 1.739 -3.096 -3.467; H 3.200 -2.095 -3.565; H 1.663 -1.499 -4.242; H 3.981 -2.296 1.655; H 4.449 -0.586 1.600; H 4.931 -1.686 0.284; H -3.205 -2.248 -2.885; H -3.181 -3.794 -2.006; H -2.214 -3.598 -3.486; H 0.391 -3.459 -0.751; H -0.126 -4.334 -2.217; H -1.054 -4.504 -0.708; H -0.407 -2.265 1.252; H -0.946 -1.641 2.831; H -0.650 -3.386 2.617; H 0.943 -3.289 4.638; H 0.738 -1.531 4.805; H 2.368 -2.219 4.597; H -0.259 -1.987 -3.486; H -1.245 -0.710 -2.753; H 1.026 -0.036 2.697; H 2.688 -0.640 2.782; H -1.745 -2.116 -0.822; H 1.780 -2.962 2.281; H -1.733 2.443 -4.202; H -0.623 1.187 -3.589; H -0.333 2.893 -3.198; H -3.416 3.705 -0.428; H -1.970 4.428 -1.175; H -3.424 4.126 -2.159; H -4.281 0.888 -1.106; H -3.354 -0.173 -2.187; H -4.269 1.199 -2.860; H -2.144 1.299 3.603; H -1.059 2.204 4.687; H -0.543 0.642 4.011; H 1.585 3.492 3.473; H 1.796 3.520 1.705; H 2.057 2.009 2.601; H -2.430 3.912 1.981; H -1.001 4.692 1.261; H -1.244 4.733 3.026"}}}, "doubts": ["Some of these results are doubtful; see the notes after them."], "notes_on_the_results": {"doubts": ["Free Cu(C13H25N2)(C8H18Si2) has 1 mode under 15 cm⁻¹ in size. Unless it's only a group's turning, such a mode swings too far in the harmonic model, and each may overstate the pressure two to four times."]}, "run_times": ["r²SCAN single point on a molecule, to choose its spin, in VASP (69 atoms): 59 s on 32 vCPUs (Intel Xeon).", "rev-vdW-DF2 relaxation of a crystal and its cell in VASP (138 atoms): 625 s on 16 vCPUs (AMD EPYC).", "rev-vdW-DF2 force constants of a crystal by finite differences in VASP, 16 runs (276 atoms): 2,286 to 4,888 s each on 32 vCPUs (AMD EPYC, Intel Xeon).", "phonons and free energies from the force constants, in Phonopy (138 atoms): 6 s on 4 vCPUs (AMD EPYC).", "single points on a crystal, up to r²SCAN+rVV10, in VASP (138 atoms): 1,129 s on 16 vCPUs (Intel Xeon).", "single points on a crystal, up to PBE0, in VASP (138 atoms): 5,573 s on 32 vCPUs (AMD EPYC).", "rev-vdW-DF2 single point on a molecule in its crystal's shape, in VASP (69 atoms): 147 s on 32 vCPUs (AMD EPYC).", "a search of a molecule's shapes, with the learned potential OrbMol-v2 (69 atoms): 267 s on 8 vCPUs (Intel Xeon).", "rev-vdW-DF2 relaxation of a molecule in VASP, 2 runs (69 atoms): 546 to 841 s each on 32 vCPUs (AMD EPYC).", "rev-vdW-DF2 force constants of a molecule by finite differences in VASP, 15 runs (69 atoms): 1,200 to 2,654 s each on 32 vCPUs (AMD EPYC, Intel Xeon).", "single points on a molecule, up to r²SCAN+rVV10, in VASP (69 atoms): 478 s on 32 vCPUs (AMD EPYC).", "single points on a molecule, up to PBE0, in VASP (69 atoms): 477 s on 32 vCPUs (AMD EPYC)."]}